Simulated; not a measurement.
{"formula": "NiAl2O4", "space_group": "Cm", "property": "magnetic ground state among collinear orders", "method": {"name": "r²SCAN+U (U = 2.4 eV on Ni)", "program": "dft", "known_error": "On oxides and halides with a U in our tests, it told rightly whether a magnet has a net moment or is an antiferromagnet in 158 of 184, missed measured ordered moments by 0.3 μB on average, and gave an order to 10 of 11 that really have none. Its competing phases and elements may have used one too. Put on one zero, their energies agreed within 0.13 meV per atom in nine of ten, but about one magnetic run in fifty ended in another state."}, "notes": ["The moments are spins alone, and a site's is that within a sphere whose radius is about 0.4 of its atom's shortest bond.", "A label such as Ni1 counts that element's sites, in the structure's order.", "In our tests on oxides of divalent Mn or Ni, the gap in r²SCAN with a U was mostly too narrow, by up to 1.8 eV."], "caution": "Some of these results are doubtful; see the notes after them.", "structure": {"cell": {"a": 9.885, "b": 5.718, "c": 13.869, "beta": 90.09}, "sites": [["Ni", "2a", 0, 0, 0], ["Ni", "2a", -0.0063, 0, 0.6252], ["Ni", "2a", 0.1637, 0, 0.1669], ["Ni", "2a", 0.3277, 0, 0.3339], ["Ni", "2a", 0.494, 0, 0.4994], ["Ni", "2a", 0.835, 0, 0.834], ["Al", "2a", 0.3252, 0, 0.7068], ["Al", "2a", 0.3396, 0, 0.9584], ["Al", "2a", 0.6608, 0, 0.0443], ["Al", "2a", 0.6616, 0, 0.6629], ["Al", "2a", 0.6668, 0, 0.2879], ["Al", "2a", 0.9885, 0, 0.3786], ["Al", "4b", 0.084, 0.2479, 0.8348], ["Al", "4b", 0.2417, 0.2515, 0.4991], ["Al", "4b", 0.414, 0.2499, 0.1673], ["O", "2a", 0.0133, 0, 0.7661], ["O", "2a", 0.1609, 0, 0.4247], ["O", "2a", 0.1694, 0, 0.9112], ["O", "2a", 0.3187, 0, 0.5778], ["O", "2a", 0.3397, 0, 0.0884], ["O", "2a", 0.4933, 0, 0.2432], ["O", "2a", 0.5064, 0, 0.7505], ["O", "2a", 0.6583, 0, 0.9119], ["O", "2a", 0.667, 0, 0.4169], ["O", "2a", 0.807, 0, 0.5763], ["O", "2a", 0.8342, 0, 0.089], ["O", "2a", 0.9882, 0, 0.2464], ["O", "4b", 0.0708, 0.2528, 0.0884], ["O", "4b", 0.0947, 0.2697, 0.5822], ["O", "4b", 0.2374, 0.2609, 0.7486], ["O", "4b", 0.257, 0.2524, 0.244], ["O", "4b", 0.399, 0.2532, 0.4224], ["O", "4b", 0.4274, 0.2451, 0.912]], "relaxed_in": "r²SCAN+U (U = 2.4 eV on Ni)", "starting_structure": "a calculated one from the Materials Project"}, "values": {"magnetic_order": "antiferromagnetic", "kind_of_order_is_decided_in_this_method": true, "net_moment_μB_per_formula_unit": 0.0, "site_moments_μB": {"Ni1": [1.68, -1.68], "Ni2": [1.65, -1.65], "Ni3": [1.68, -1.68], "Ni4": [1.68, -1.68], "Ni5": [1.66, -1.66], "Ni6": [1.67, -1.67], "O2": [0.04, -0.04], "O3": [0.04, -0.04], "O4": [0.04, -0.04], "O5": [0.04, -0.04], "O6": [0.04, -0.04], "O8": [0.03, -0.03], "O9": [0.04, -0.04], "O11": [0.04, -0.04], "O12": [0.04, -0.04], "O13": [0.08, -0.08], "O15": [0.04, -0.04], "O16": [0.08, -0.08], "O17": [0.08, -0.08], "O18": [0.08, -0.08]}, "list_of_orders": [{"order": "the ground state's order (spins opposed in none of the Ni1–Ni6 pairs at 2.82 Å, none of the Ni4–Ni5 pairs at 2.82 Å, all of the Ni2–Ni6 pairs at 3.30 Å and all of the Ni2–Ni5 pairs at 3.35 Å)", "energy_meV_per_magnetic_atom": -7.0}, {"order": "spins opposed in all of the Ni1–Ni6 pairs at 2.82 Å, none of the Ni4–Ni5 pairs at 2.82 Å, all of the Ni2–Ni6 pairs at 3.30 Å and all of the Ni2–Ni5 pairs at 3.35 Å", "energy_meV_per_magnetic_atom": -6.2}, {"order": "spins opposed in none of the Ni1–Ni6 pairs at 2.82 Å, none of the Ni4–Ni5 pairs at 2.82 Å, none of the Ni2–Ni6 pairs at 3.30 Å and all of the Ni2–Ni5 pairs at 3.35 Å", "energy_meV_per_magnetic_atom": -6.0}, {"order": "parallel spins", "energy_meV_per_magnetic_atom": 0}]}, "ground_state": {"method": "r²SCAN+U", "program": "dft", "energy_above_hull_meV_per_atom": 28}, "notes_on_the_results": {"notes": ["By their coarse meshes of k-points, the list's energies can be several meV off.", "The crystal lies 28 meV per atom above another structure of this formula, one from OQMD in space group P4_122.", "Spins are parallel out to 2.82 Å, and opposed in all of the Ni2–Ni6 pairs at 3.30 Å and in all of the Ni2–Ni5 pairs at 3.35 Å.", "This is the lowest state found from 49 collinear starts. The list's distances and energies, per Ni, are from rougher runs with fewer k-points, on the structure relaxed from parallel spins. With the full k-points, and relaxed only where that promised a gain, this state lies 7.0 meV per Ni below parallel spins. Relaxing this order promised next to no gain, so its structure is the one to which the parallel start relaxed. The list leaves out further states, from −5.7 up.", "The electrons with a U may settle in several states, and this is the lowest that a search found in this cell."]}}